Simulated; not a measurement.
{"formula": "SrBiO3", "space_group": "C2/m", "property": "Bader charges", "method": {"name": "r²SCAN, with Bader's analysis of the density", "program": "our DFT code", "known_error": "In our tests on over 100 crystals, our DFT code's and VASP's mean charges of an element differed by 0.01 e in the median, and by about 0.3 e at most, in perchlorates, where our DFT code's match a calculation with all the electrons."}, "notes": ["Sites are numbered by element in the order of the structure's list, and are given only where an element's atoms differ by 0.05 e or more.", "A Bader charge is not an oxidation state: in a salt it's usually smaller, and in an alloy it also counts how the atoms share the space.", "Our own script averages the atoms' charges, and gives any maximum of the density on a bond between two like atoms of a non-metal or metalloid to those atoms.", "The values leave out spin–orbit coupling."], "values": {"mean_charges_e": {"Sr": 1.64, "Bi": 2.25, "O": -1.3}, "charges_of_unlike_sites_e": {"Bi1": 1.99, "Bi2": 2.52}, "mean_basin_volumes_Å3": {"Sr": 17.6, "Bi": 14.8, "O": 15.2}}, "structure": {"cell": {"a": 10.366, "b": 6.044, "c": 6.062, "beta": 124.71}, "sites": [["Sr", "4i", 0.2475, 0, 0.7265], ["Bi", "2a", 0, 0, 0], ["Bi", "2d", 0, 0.5, 0.5], ["O", "4i", 0.264, 0, 0.1539], ["O", "8j", 0.0637, 0.2569, 0.3272]], "relaxed_in": "r²SCAN", "starting_structure": "a calculated one from the Alexandria database"}, "ground_state": {"method": "r²SCAN", "program": "our DFT code", "energy_above_hull_meV_per_atom": 19, "magnetic_order": "none"}, "notes_on_the_results": {"notes": ["The remaining notes are on the crystal's structure and ground state.", "The crystal lies 19 meV per atom above another structure of this formula, a measured one (COD 1008815) in space group P2_1/c.", "At its size, the gap in r²SCAN is typically 20 to 40% too narrow, by our tests, and can be under half the real one."]}, "run_times": {"this_property": ["Our DFT code, r²SCAN single point with Bader charges (10 atoms, 252 k-points): 18 s on 4 vCPUs (AMD EPYC)."]}}